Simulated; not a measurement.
{"formula": "LiFeWO4Cl", "space_group": "P2_1/m", "property": "refractive index and optical absorption", "method": {"name": "r²SCAN+U by independent particles, moved to HSE06's gap, without excitons, local fields, phonons or spin–orbit coupling", "program": "dft", "known_error": "We have no test on magnets, and in our tests on 54 other crystals with direct gaps over 1.2 eV, it missed the refractive index measured below the gap by 3% on average."}, "notes": ["In a magnet one shift for all transitions is crude, and those within an ion's own shell, which colour many such crystals, are missing. If p, d or f levels of W form a band edge, spin–orbit coupling mixes them, which can brighten a weak or forbidden transition, though not one that parity forbids, and can shrink the spread between polarisations.", "The onsets share the error of HSE06's gap. In our tests on 44 magnetic insulators of 3d metals, HSE06 missed the measured gap, mostly an edge of absorption, by 0.7 eV on average, and was usually too wide.", "The remaining notes are on the crystal's structure and ground state.", "In our tests on oxides, the gap in r²SCAN with a U missed measured ones by 0.5 eV on average, and was about as often too wide as too narrow.", "r²SCAN+U can choose the wrong magnetic order, or give one to a crystal that really has none."], "caution": "Some of these results are doubtful; see the notes after them.", "structure": {"cell": {"a": 5.069, "b": 6.894, "c": 7.125, "beta": 91.98}, "sites": [["Li", "2a", 0, 0, 0], ["Fe", "2e", 0.3154, 0.25, 0.2509], ["W", "2e", 0.4999, 0.25, 0.7635], ["O", "2e", 0.2446, 0.25, 0.9312], ["O", "2e", 0.3515, 0.25, 0.538], ["O", "4f", 0.2963, 0.5393, 0.2053], ["Cl", "2e", 0.8088, 0.25, 0.2245]], "relaxed_in": "r²SCAN+U (U = 2.5 eV on Fe and 3 eV on W)", "starting_structure": "a calculated one from the Materials Project"}, "values": {"refractive_index_at_long_wavelengths": 1.88, "electronic_permittivity": 3.54, "refractive_index_at_589_nm": 1.93, "refractive_index_at_589_nm_by_polarisation": {"along b": 1.9, "at 24° from a": 1.92, "at 26° from c": 1.95}, "birefringence_at_long_wavelengths": 0.042, "birefringence_at_589_nm": 0.051, "abbe_number": 27, "onset_of_direct_absorption_at_1_per_μm_eV": 3.65, "onset_above_band_gap_eV": 0.2, "onset_of_direct_absorption_at_10_per_μm_eV": 4.94, "direct_absorption_at_589_nm_per_μm": 0, "efficiency_of_an_ideal_solar_cell_0.5_μm_thick_by_direct_absorption_percent": 0.6}, "ground_state": {"method": "r²SCAN+U", "program": "dft", "energy_above_hull_meV_per_atom": 26, "magnetic_order": "antiferromagnetic"}, "notes_on_the_results": {"notes": ["Every transition is moved up by 0.49 eV, which makes the least direct gap 3.44 eV, as in HSE06. That is also its band gap.", "The transition across r²SCAN+U's least direct gap is forbidden or nearly so: its Kane energy 2|p|²/m is under 0.01 eV. The first transition at that point whose mean Kane energy is 1 eV or more lies 2.53 eV higher.", "Some polarisation reaches 1 per μm at 3.61 eV, but from 4.50 to 4.71 eV none does, and only at 4.87 eV do they all. The first polarisation lies at 23° from c and the last at 39° from c, 62° apart. In between, the strongest absorption falls back to 0.41 per μm, at 4.59 eV.", "Up to 10 eV, the mean ε₂, smoothed by 0.1 eV, has peaks of 0.53 at 4.0 eV, 4.1 at 6.6 eV and 3.8 at 8.0 eV.", "A weaker band lies below the main absorption, and the onset at 1 per μm may be either's."]}, "run_times": {"this_property": ["HSE06 single point with band energies, 2 runs (32 atoms, 18 k-points, bands at 7 k-points, spin-polarised): 91 s to 1.8 min each on 16 vCPUs (Intel Xeon).", "PBEsol+U single point, 2 runs (32 atoms, 8 k-points, spin-polarised): 14 to 18 s each on 4 vCPUs (Intel Xeon).", "PBEsol+U search for the lowest filling of the orbitals (32 atoms, 8 k-points, spin-polarised, light settings): 2.2 min on 4 vCPUs (Intel Xeon).", "r²SCAN+U single point with independent-particle optics (32 atoms, 90 k-points, 45-point k-mesh for the optics, 271 bands, k·p interpolation between the k-points, spin-polarised): 3.2 min on 16 vCPUs (Intel Xeon).", "r²SCAN+U single point with independent-particle optics (32 atoms, 90 k-points, 1 k-point for the optics, 92 empty bands, spin-polarised): 2.4 min on 16 vCPUs (Intel Xeon).", "Together these used 2.5 vCPU-hours."]}}